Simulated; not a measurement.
{"formula": "Sr3LaPt8", "space_group": "R3m", "property": "relaxed structure and formation energy", "method": {"name": "r²SCAN", "program": "our DFT code", "known_error": "On alloys and other crystals with few anions or none in our tests, it missed measured formation enthalpies by 0.05 eV per atom and volumes by 1.5% on average. Its competing phases and elements may have used any of our builds. Put on one zero, their energies agreed within 0.13 meV per atom in nine of ten, but about one magnetic run in fifty ended in another state."}, "notes": ["A learned potential took the relaxation's first steps, and DFT finished it. No distortion of lower symmetry was looked for, except any that an order of spins or orbitals brings, so the crystal may be unstable against one.", "The values with spin–orbit coupling rest on a further run, with no atom moved. All the others leave it out. In our tests on six compounds, our DFT code and VASP differed by 0.01 eV per atom on average in the coupling's effect on the formation energy.", "The hull is built from a list of measured and predicted phases of these elements, in the same method. Most of those were relaxed by a learned potential and then loosely by DFT, which in a few left the potential's cell as it was.", "In our tests the cohesive energies of 22 transition metals missed by 0.4 eV per atom on average, and a compound carries its elements' errors in proportion.", "The states at the Fermi level are averaged over about 0.1 eV.", "A label such as Sr1 counts that element's sites, in the structure's order.", "The formation energy is relative to fcc Sr (ferromagnetic in r²SCAN, unlike the real metal; the moments lower that metal by about 8 meV per Sr atom), double hcp La and fcc Pt.", "Our list of phases has no other structure of this formula, so none was compared."], "values": {"formation_energy_eV_per_atom": -1.0, "energy_above_hull_meV_per_atom": 2, "cohesive_energy_eV_per_atom": 5.56, "band_gap_eV": 0.0, "states_at_fermi_level_per_eV_per_atom": 0.88, "unenhanced_sommerfeld_coefficient_mJ_per_K2_per_mol_of_atoms": 2.07, "density_g_per_cm3": 13.63, "volume_Å3_per_atom": 19.92, "magnetic_order": "none", "formation_energy_with_spin_orbit_eV_per_atom": -0.967, "band_gap_with_spin_orbit_eV": 0.0, "states_at_fermi_level_with_spin_orbit_per_eV_per_atom": 0.91, "dimensions_of_bonding": 3, "is_polar": true, "nearest_neighbours_Å": {"Pt–Pt": 2.75, "Sr–Pt": 3.21, "La–Pt": 3.22}, "neighbours": {"Sr1": "12 Pt (6 at 3.21, 3 at 3.25 and 3 at 3.26 Å), 1 Sr at 3.36 Å and 3 La at 3.41 Å", "Sr2": "12 Pt (3 at 3.24, 3 at 3.25 and 6 at 3.26 Å) and 4 Sr at 3.36 Å", "Sr3": "12 Pt (3 at 3.22, 3 at 3.23 and 6 at 3.28 Å), 3 Sr at 3.36 Å and 1 La at 3.42 Å", "La": "12 Pt (6 at 3.22, 3 at 3.24 and 3 at 3.25 Å) and 4 Sr (3 at 3.41 and 1 at 3.42 Å)", "Pt1": "6 Pt (3 at 2.75 and 3 at 2.76 Å), 3 La at 3.25 Å and 3 Sr at 3.25 Å [icosahedron]", "Pt2": "6 Pt at 2.78 Å and 6 Sr (3 at 3.23 and 3 at 3.24 Å) [icosahedron]", "Pt3": "6 Pt (2 at 2.75, 1 at 2.76 and 3 at 2.78 Å), 2 La at 3.22 Å and 4 Sr (1 at 3.25, 1 at 3.26 and 2 at 3.28 Å) [icosahedron]", "Pt4": "6 Pt (3 at 2.75 and 3 at 2.78 Å), 5 Sr (2 at 3.21, 1 at 3.22 and 2 at 3.26 Å) and 1 La at 3.24 Å [icosahedron]"}, "lowest_mixture_of_other_formulas": [{"formula": "SrPt2", "space_group": "Fd-3m", "share_of_atoms": 0.75, "formation_energy_eV_per_atom": -0.946, "structure_is_from": "the Materials Project"}, {"formula": "La7Pt16", "space_group": "I-42m", "share_of_atoms": 0.192, "formation_energy_eV_per_atom": -1.148, "structure_is_by_analogy": true}, {"formula": "La3Pt4", "space_group": "R-3", "share_of_atoms": 0.058, "formation_energy_eV_per_atom": -1.23, "structure_is_from": "the Materials Project"}], "energy_above_that_mixture_meV_per_atom": 2}, "structure": {"cell": {"a": 5.53, "c": 27.079}, "sites": [["Sr", "3a", 0, 0, 0], ["Sr", "3a", 0, 0, 0.1239], ["Sr", "3a", 0, 0, 0.4964], ["La", "3a", 0, 0, 0.6225], ["Pt", "3a", 0, 0, 0.3109], ["Pt", "3a", 0, 0, 0.8106], ["Pt", "9b", 0.1657, 0.8343, 0.8949], ["Pt", "9b", 0.1674, 0.8326, 0.3933]], "relaxed_in": "r²SCAN", "before_relaxation": {"source": "a calculated one from the Alexandria database", "space_group": "R3m", "cell": {"a": 5.574, "c": 27.229}, "sites": [["Sr", "3a", 0, 0, 0], ["Sr", "3a", 0, 0, 0.1238], ["Sr", "3a", 0, 0, 0.4965], ["La", "3a", 0, 0, 0.6227], ["Pt", "3a", 0, 0, 0.3109], ["Pt", "3a", 0, 0, 0.8106], ["Pt", "9b", 0.1656, 0.8344, 0.895], ["Pt", "9b", 0.1675, 0.8325, 0.3931]]}}, "notes_on_the_results": {"notes": ["The relaxed crystal is itself among the listed phases, one from Alexandria.", "No lower state came from starting with parallel or opposed spins."]}, "run_times": {"relaxation_and_ground_state": ["The learned potential PET-MAD, first guess at the structure, which DFT may not use (12 atoms): 13 s on 4 vCPUs (Intel Xeon).", "Our DFT code, r²SCAN single point, 19 runs (12 atoms): from 16 s (196 k-points, light settings) to 37 s (196 k-points, spin-polarised, light settings) on 4 vCPUs (AMD EPYC), summing to 9.3 min.", "Our DFT code, r²SCAN single point, 4 runs (12 atoms, 196 k-points, spin-polarised, light settings): 17 to 21 s each on 16 vCPUs (AMD EPYC), summing to 78 s.", "Our DFT code, r²SCAN relaxation, 2 runs (12 atoms): 10 s (196 k-points, 4 steps) and 15 s (392 k-points, 3 steps) on 16 vCPUs (AMD EPYC).", "Our DFT code, r²SCAN single point with band energies (12 atoms, 196 k-points, bands at 98 k-points): 17 s on 16 vCPUs (AMD EPYC).", "Our DFT code, r²SCAN single point with density of states (12 atoms, 108 k-points, 864-point k-mesh for the density of states): 16 s on 16 vCPUs (AMD EPYC).", "Our DFT code, r²SCAN+SOC single point with density of states (12 atoms, 108 k-points, 864-point k-mesh for the density of states): 49 s on 16 vCPUs (AMD EPYC).", "Together these used 88 vCPU-minutes."]}}